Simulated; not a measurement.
{"formula": "CrSnSe4", "space_group": "C2/m", "property": "altermagnetism and spin splitting", "method": {"name": "r²SCAN+rVV10", "program": "dft", "known_error": "Its classing of a given order agreed with a second analysis for all 137 antiferromagnets in our tests, so it is as sure as the calculated order and structure."}, "notes": ["The values leave out spin–orbit coupling.", "The remaining notes are on the crystal's structure and ground state.", "Without a U, r²SCAN+rVV10 can turn an insulating sulfide or selenide with moments into a metal, as r²SCAN did GaV₄S₈ in our tests, though most such metals had no gap in HSE06 either.", "r²SCAN+rVV10 can give a metal moments that are too large, or that the real one lacks, and can choose the wrong order."], "structure": {"cell": {"a": 11.933, "b": 3.651, "c": 6.566, "beta": 101.39}, "sites": [["Cr", "2a", 0, 0, 0], ["Sn", "2d", 0, 0.5, 0.5], ["Se", "4i", 0.13, 0, 0.3519], ["Se", "4i", 0.3775, 0, 0.1107]], "relaxed_in": "r²SCAN+rVV10", "starting_structure": "a calculated one from the Alexandria database"}, "values": {"is_altermagnet": false, "largest_spin_moment_within_a_sphere_μB": 2.77}, "ground_state": {"method": "r²SCAN+rVV10", "program": "dft", "energy_above_hull_meV_per_atom": 64, "magnetic_order": "antiferromagnetic"}, "notes_on_the_results": {"notes": ["In the calculated order, spins are parallel out to 6.24 Å, and opposed in all of the Cr–Cr pairs at 6.57 Å and in none at 7.30 Å. The real crystal's pattern can be another.", "It isn't an altermagnet, since a translation takes one spin's atoms to the other's, which makes the two spins' bands the same at every k-point. None of the orders that were searched is one."]}}